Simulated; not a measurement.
{"material": "amorphous Zr₀.₇Mg₀.₃O₁.₇ on InGaAs₂", "family": "amorphous insulators on silicon, germanium and other cubic channels", "design": {"channel": "InGaAs2", "host": "Zr", "guest": "Mg", "share": 0.3, "nitrogen": 0}, "what": "one periodic stack of amorphous Zr₀.₇Mg₀.₃O₁.₇ and InGaAs₂(001), with two interfaces", "formula": "Ga24In24Mg16Zr37As40O102", "method": "A stack is periodic, with two abrupt interfaces on InGaAs₂(001), and has no native oxide, interlayer, hydrogen or fixed charge. Both of the channel's faces end in Ga and In. The insulator has just enough extra anions to take the electrons of the faces' cut bonds. The channel is an unstrained, ordered cell of eight atoms, and not a random alloy. The insulator was melted and quenched between the faces by the learned potential PET-MAD, with every mass set to 25 u, under restraints that keep the channel whole, its back bonds free of anions, the anions apart and the film unpolarised. Then r²SCAN relaxed it for up to about eight steps at one k-point, with the channel's inner planes held, and lined up the two sides by the potentials at their atoms. The insulator's edges are medians over 6 cells of the glass alone, which PET-MAD quenched and r²SCAN relaxed. They are from PBE0 with 1/ε∞ of exact exchange, in one snapshot of PET-MAD's zero-point and 300 K vibrations. The channel's edges are HSE06's at r²SCAN's lattice, with the valence edge raised as spin–orbit coupling raises r²SCAN's. The code is our DFT code, but for the channel's lattice and spin–orbit shift and the glass's ε∞, which are VASP's.", "check_against_measurements": {"summary": "This method failed its check, against internal photoemission from one group on 12 channels and photoemission from seven groups on silicon. Between channels, a change in the insulator's conduction edge over the channel's valence edge was 0.68 eV off (root mean square), where 0.5 was allowed and predicting no change gives 0.70. A change of insulator was 0.69 eV off for electrons, against 0.64, and 0.87 for holes, against 0.92. Without silica, both were about twice as far off as predicting no change. Against internal photoemission, the conduction edges of insulators other than silica lay 0.5 eV too low on silicon, on average, and 0.5 eV too high on germanium. Barriers for holes were 0.7 eV too high on average, and Al₂O₃'s and HfO₂'s on silicon 0.9 to 2.3 eV too high. Nine of the alloy channels weren't compared, SiGe among them. The channel's gap, which the barrier for electrons subtracts, is unchecked, as are the density, the permittivity and the bonds.", "properties": {}}, "caveats": ["The potential feels no long-range field, and it sets where the ions near the interface end up, and so the interface's dipole. Melting eight pairs again in r²SCAN moved their mean barriers by up to 0.7 eV, and the standard errors leave that out.", "A stack has a gap if r²SCAN gives it over 0.3 eV at its one k-point. The others are averaged in, and the mean is unsound if they are the majority.", "By our own rule, a cell is partly crystallised if its cations' strongest Bragg peak is over half a perfect crystal's. Glassy ones have 0.15 to 0.4 of it, and some lie between.", "The hybrid's gaps of these glasses can miss those of real films by about 2 eV either way. Silica's is 9.9 eV against a measured 8.9 (Afanas'ev and Stesmans, 2000)."], "this_stack": {"electron_barrier_ev": 2.372, "hole_barrier_ev": 2.824, "r2scan_gap_at_one_k_point_ev": 1.389}, "mean_of_all_stacks": {"electron_barrier_ev": 2.48, "hole_barrier_ev": 2.719, "percent_with_a_gap": 100.0}, "partly_crystallised": false, "strongest_bragg_peak_of_the_cations": 0.195, "mean_atom_of_the_channel_faces": {"bonds_to_insulator_anions": 2.062, "bonds_to_insulator_cations": 0.062, "bonds_along_the_face": 0.0, "share_with_under_four_bonds": 0.062}, "largest_force_left_ev_angstrom": 0.107, "quench_ps": 13.8, "structure_from_learned_potential": {"lattice_angstrom": [[11.782, 0.0, 0.0], [0.0, 11.782, 0.0], [0.0, 0.0, 31.692]], "sites_fractional": [["Ga", 0.0263, 0.987, 0.4551], ["In", 0.3109, 0.2991, 0.4606], ["Ga", 0.9876, 0.4871, 0.452], ["In", 0.2948, 0.7704, 0.4749], ["Ga", 0.4947, 0.0045, 0.463], ["In", 0.7501, 0.1456, 0.4876], ["Ga", 0.5196, 0.5018, 0.4554], ["In", 0.7971, 0.7633, 0.4782], ["As", 0.1296, 0.3729, 0.4183], ["As", 0.3942, 0.1349, 0.4147], ["As", 0.1432, 0.8589, 0.4155], ["As", 0.3903, 0.6334, 0.4183], ["As", 0.6365, 0.3532, 0.4232], ["As", 0.8908, 0.1199, 0.4228], ["As", 0.6259, 0.8689, 0.4262], ["As", 0.8845, 0.6359, 0.4175], ["Ga", 0.0014, 0.2504, 0.3724], ["In", 0.2548, 0.0051, 0.3711], ["Ga", 0.0081, 0.754, 0.3709], ["In", 0.2563, 0.5103, 0.3711], ["Ga", 0.5138, 0.2607, 0.371], ["In", 0.7491, 0.998, 0.3742], ["Ga", 0.507, 0.7539, 0.3732], ["In", 0.7441, 0.4946, 0.3738], ["As", 0.1151, 0.125, 0.3253], ["As", 0.385, 0.375, 0.3253], ["As", 0.1151, 0.625, 0.3253], ["As", 0.385, 0.875, 0.3253], ["As", 0.6151, 0.125, 0.3253], ["As", 0.885, 0.375, 0.3253], ["As", 0.6151, 0.625, 0.3253], ["As", 0.885, 0.875, 0.3253], ["Ga", 0.0, 0.0, 0.2788], ["In", 0.25, 0.25, 0.2788], ["Ga", 0.0, 0.5, 0.2788], ["In", 0.25, 0.75, 0.2788], ["Ga", 0.5, 0.0, 0.2788], ["In", 0.75, 0.25, 0.2788], ["Ga", 0.5, 0.5, 0.2788], ["In", 0.75, 0.75, 0.2788], ["As", 0.1151, 0.375, 0.2323], ["As", 0.385, 0.125, 0.2323], ["As", 0.1151, 0.875, 0.2323], ["As", 0.385, 0.625, 0.2323], ["As", 0.6151, 0.375, 0.2323], ["As", 0.885, 0.125, 0.2323], ["As", 0.6151, 0.875, 0.2323], ["As", 0.885, 0.625, 0.2323], ["Ga", 0.0, 0.25, 0.1859], ["In", 0.25, 0.0, 0.1859], ["Ga", 0.0, 0.75, 0.1859], ["In", 0.25, 0.5, 0.1859], ["Ga", 0.5, 0.25, 0.1859], ["In", 0.75, 0.0, 0.1859], ["Ga", 0.5, 0.75, 0.1859], ["In", 0.75, 0.5, 0.1859], ["As", 0.1151, 0.125, 0.1394], ["As", 0.385, 0.375, 0.1394], ["As", 0.1151, 0.625, 0.1394], ["As", 0.385, 0.875, 0.1394], ["As", 0.6151, 0.125, 0.1394], ["As", 0.885, 0.375, 0.1394], ["As", 0.6151, 0.625, 0.1394], ["As", 0.885, 0.875, 0.1394], ["Ga", 0.9942, 0.0071, 0.0953], ["In", 0.2419, 0.2579, 0.0914], ["Ga", 0.9893, 0.5131, 0.0907], ["In", 0.2379, 0.7578, 0.0919], ["Ga", 0.4965, 0.0038, 0.0949], ["In", 0.7392, 0.2643, 0.092], ["Ga", 0.4972, 0.4998, 0.0939], ["In", 0.7449, 0.7575, 0.0894], ["As", 0.1008, 0.386, 0.0447], ["As", 0.3856, 0.127, 0.0476], ["As", 0.1069, 0.8962, 0.046], ["As", 0.3708, 0.6181, 0.0498], ["As", 0.6055, 0.3883, 0.0427], ["As", 0.876, 0.1293, 0.051], ["As", 0.601, 0.8888, 0.0444], ["As", 0.8798, 0.65, 0.0353], ["Ga", 0.9767, 0.2557, 0.0037], ["In", 0.2654, 0.9938, 0.9996], ["Ga", 0.9722, 0.8248, 0.9923], ["In", 0.2429, 0.5032, 0.9974], ["Ga", 0.5077, 0.2314, 0.9983], ["In", 0.7331, 0.0294, 0.0001], ["Ga", 0.463, 0.7642, 0.0074], ["In", 0.6994, 0.5578, 0.998], ["Zr", 0.431, 0.3768, 0.7686], ["O", 0.0492, 0.1918, 0.7329], ["Zr", 0.2636, 0.7685, 0.6556], ["O", 0.9943, 0.5284, 0.5792], ["O", 0.3215, 0.7014, 0.7141], ["Mg", 0.7283, 0.4906, 0.7784], ["O", 0.859, 0.2911, 0.9654], ["O", 0.4817, 0.5422, 0.5672], ["Mg", 0.9098, 0.2688, 0.7662], ["Zr", 0.92, 0.6844, 0.7798], ["O", 0.1153, 0.3297, 0.6686], ["Zr", 0.2685, 0.0576, 0.8758], ["O", 0.2833, 0.1528, 0.708], ["Mg", 0.231, 0.2384, 0.9466], ["Zr", 0.8026, 0.0421, 0.84], ["O", 0.2839, 0.2989, 0.7859], ["O", 0.2234, 0.932, 0.5652], ["O", 0.5175, 0.339, 0.5872], ["Mg", 0.1322, 0.0081, 0.6091], ["O", 0.5992, 0.159, 0.7039], ["O", 0.5107, 0.7704, 0.7564], ["O", 0.75, 0.3241, 0.7802], ["O", 0.6515, 0.6448, 0.6086], ["O", 0.4328, 0.8159, 0.633], ["O", 0.8811, 0.0657, 0.6514], ["Zr", 0.8966, 0.3902, 0.5582], ["Zr", 0.3852, 0.588, 0.8381], ["O", 0.6635, 0.402, 0.6664], ["O", 0.5272, 0.6644, 0.8451], ["Zr", 0.5354, 0.0808, 0.8108], ["O", 0.6459, 0.7076, 0.6971], ["O", 0.6097, 0.5982, 0.4862], ["O", 0.0557, 0.8357, 0.9422], ["O", 0.9081, 0.091, 0.8911], ["Zr", 0.3907, 0.8531, 0.5683], ["O", 0.5652, 0.676, 0.976], ["O", 0.8742, 0.6391, 0.8386], ["O", 0.1526, 0.492, 0.7217], ["Mg", 0.6822, 0.3073, 0.7195], ["O", 0.2708, 0.7376, 0.593], ["Mg", 0.3034, 0.4841, 0.6652], ["O", 0.7859, 0.9335, 0.7076], ["O", 0.2316, 0.4104, 0.9406], ["O", 0.3791, 0.5452, 0.7725], ["O", 0.9301, 0.4387, 0.5], ["O", 0.3984, 0.7506, 0.909], ["O", 0.0339, 0.9681, 0.7255], ["Zr", 0.1739, 0.324, 0.7347], ["Zr", 0.8061, 0.5306, 0.8881], ["Zr", 0.054, 0.0269, 0.7848], ["O", 0.8066, 0.897, 0.8696], ["Zr", 0.2809, 0.0766, 0.5323], ["O", 0.6879, 0.1493, 0.6108], ["Zr", 0.1689, 0.3049, 0.8352], ["O", 0.4195, 0.1464, 0.6434], ["Zr", 0.3548, 0.8502, 0.7563], ["O", 0.3175, 0.2461, 0.5239], ["Zr", 0.9414, 0.8802, 0.6804], ["Zr", 0.236, 0.7741, 0.9278], ["O", 0.2083, 0.8951, 0.878], ["O", 0.6693, 0.9783, 0.7947], ["Zr", 0.9837, 0.2057, 0.6721], ["O", 0.1837, 0.6719, 0.8745], ["O", 0.9908, 0.0017, 0.5775], ["O", 0.8352, 0.7656, 0.642], ["O", 0.1816, 0.6053, 0.644], ["Zr", 0.1552, 0.7946, 0.8266], ["O", 0.587, 0.0829, 0.5], ["O", 0.6986, 0.4836, 0.9391], ["O", 0.4505, 0.0007, 0.7621], ["O", 0.3329, 0.8332, 0.9825], ["O", 0.0919, 0.6734, 0.7863], ["Zr", 0.1306, 0.5174, 0.9033], ["O", 0.413, 0.4242, 0.4889], ["O", 0.7114, 0.6771, 0.8981], ["Zr", 0.0535, 0.8759, 0.5378], ["O", 0.1268, 0.0261, 0.4998], ["Mg", 0.7499, 0.756, 0.8463], ["O", 0.8545, 0.9191, 0.9718], ["O", 0.907, 0.1123, 0.7967], ["O", 0.8971, 0.5425, 0.6549], ["O", 0.1235, 0.8726, 0.6541], ["O", 0.4029, 0.2845, 0.96], ["O", 0.1838, 0.6253, 0.9541], ["O", 0.3072, 0.7308, 0.8032], ["Zr", 0.6082, 0.8024, 0.6371], ["O", 0.4441, 0.0305, 0.5663], ["O", 0.762, 0.7725, 0.7827], ["O", 0.8382, 0.2359, 0.5365], ["O", 0.2259, 0.1431, 0.5881], ["O", 0.8488, 0.2837, 0.7008], ["O", 0.8434, 0.5645, 0.7476], ["O", 0.2442, 0.459, 0.8544], ["Zr", 0.7038, 0.0543, 0.667], ["Zr", 0.849, 0.1092, 0.5829], ["Zr", 0.2607, 0.2238, 0.6421], ["O", 0.7998, 0.3304, 0.884], ["Zr", 0.5021, 0.6158, 0.7213], ["O", 0.2586, 0.0671, 0.9395], ["O", 0.4294, 0.5295, 0.9038], ["O", 0.1191, 0.1085, 0.6551], ["Zr", 0.5801, 0.6648, 0.5417], ["O", 0.2141, 0.9259, 0.7838], ["O", 0.3667, 0.9445, 0.4932], ["Zr", 0.6605, 0.8615, 0.7458], ["O", 0.0619, 0.3438, 0.7879], ["O", 0.0061, 0.8858, 0.8145], ["Zr", 0.4411, 0.0731, 0.7], ["O", 0.4223, 0.0385, 0.8532], ["O", 0.0607, 0.3447, 0.8825], ["O", 0.5703, 0.8278, 0.5678], ["O", 0.0669, 0.2136, 0.9581], ["O", 0.6869, 0.9407, 0.6188], ["Mg", 0.1783, 0.0134, 0.6998], ["O", 0.9407, 0.8785, 0.4894], ["O", 0.9643, 0.5293, 0.9123], ["O", 0.3464, 0.3728, 0.7115], ["O", 0.9203, 0.2803, 0.613], ["O", 0.6389, 0.1706, 0.9747], ["O", 0.9977, 0.7471, 0.5762], ["Zr", 0.5423, 0.6569, 0.9111], ["O", 0.4644, 0.5531, 0.6635], ["Mg", 0.0583, 0.5104, 0.6699], ["O", 0.6987, 0.4869, 0.8385], ["O", 0.1486, 0.1208, 0.8322], ["O", 0.305, 0.3742, 0.6165], ["O", 0.2328, 0.5042, 0.5472], ["Mg", 0.5219, 0.1769, 0.5968], ["O", 0.5795, 0.4752, 0.746], ["Zr", 0.856, 0.6471, 0.5957], ["O", 0.7755, 0.0214, 0.538], ["Mg", 0.8166, 0.6474, 0.6928], ["Zr", 0.1459, 0.6274, 0.5718], ["Mg", 0.8206, 0.3935, 0.6494], ["O", 0.1581, 0.7386, 0.518], ["O", 0.7691, 0.7001, 0.5393], ["O", 0.4204, 0.7357, 0.5231], ["Mg", 0.6199, 0.986, 0.5556], ["O", 0.768, 0.4667, 0.5869], ["O", 0.3208, 0.9235, 0.6979], ["Zr", 0.9418, 0.2501, 0.9113], ["Zr", 0.648, 0.3254, 0.8396], ["Mg", 0.9216, 0.9262, 0.9149], ["O", 0.4656, 0.4155, 0.8333], ["Zr", 0.4073, 0.3613, 0.9003], ["Zr", 0.5829, 0.4747, 0.6196], ["O", 0.5672, 0.3084, 0.8974], ["O", 0.9399, 0.7505, 0.7171], ["O", 0.5705, 0.9402, 0.6883], ["O", 0.2877, 0.2376, 0.8828], ["Zr", 0.3715, 0.4077, 0.5544], ["Mg", 0.6998, 0.3096, 0.9396], ["O", 0.5324, 0.2413, 0.7901], ["O", 0.669, 0.144, 0.8487], ["Mg", 0.2234, 0.6091, 0.7558]]}, "structure_after_r2scan": {"lattice_angstrom": [[11.782, 0.0, 0.0], [0.0, 11.782, 0.0], [0.0, 0.0, 31.692]], "sites_fractional": [["Ga", 0.0306, 0.974, 0.4554], ["In", 0.3118, 0.2847, 0.4603], ["Ga", 0.9841, 0.4759, 0.4531], ["In", 0.2993, 0.7548, 0.4741], ["Ga", 0.4997, 0.9931, 0.4646], ["In", 0.7605, 0.1168, 0.4889], ["Ga", 0.5236, 0.4876, 0.4542], ["In", 0.7998, 0.7514, 0.4788], ["As", 0.1302, 0.365, 0.4193], ["As", 0.4007, 0.126, 0.4149], ["As", 0.147, 0.8496, 0.4148], ["As", 0.3945, 0.6222, 0.4177], ["As", 0.6428, 0.3434, 0.4222], ["As", 0.8956, 0.1095, 0.4229], ["As", 0.6284, 0.8578, 0.4268], ["As", 0.8877, 0.6283, 0.4175], ["Ga", 0.0013, 0.2488, 0.3725], ["In", 0.2538, 0.003, 0.3718], ["Ga", 0.0074, 0.7517, 0.3709], ["In", 0.2523, 0.5057, 0.3716], ["Ga", 0.5146, 0.259, 0.3712], ["In", 0.7468, 0.9939, 0.3749], ["Ga", 0.5053, 0.7501, 0.3729], ["In", 0.7429, 0.4925, 0.3741], ["As", 0.1151, 0.125, 0.3253], ["As", 0.385, 0.375, 0.3253], ["As", 0.1151, 0.625, 0.3253], ["As", 0.385, 0.875, 0.3253], ["As", 0.6151, 0.125, 0.3253], ["As", 0.885, 0.375, 0.3253], ["As", 0.6151, 0.625, 0.3253], ["As", 0.885, 0.875, 0.3253], ["Ga", 0.0, 0.0, 0.2788], ["In", 0.25, 0.25, 0.2788], ["Ga", 0.0, 0.5, 0.2788], ["In", 0.25, 0.75, 0.2788], ["Ga", 0.5, 0.0, 0.2788], ["In", 0.75, 0.25, 0.2788], ["Ga", 0.5, 0.5, 0.2788], ["In", 0.75, 0.75, 0.2788], ["As", 0.1151, 0.375, 0.2323], ["As", 0.385, 0.125, 0.2323], ["As", 0.1151, 0.875, 0.2323], ["As", 0.385, 0.625, 0.2323], ["As", 0.6151, 0.375, 0.2323], ["As", 0.885, 0.125, 0.2323], ["As", 0.6151, 0.875, 0.2323], ["As", 0.885, 0.625, 0.2323], ["Ga", 0.0, 0.25, 0.1859], ["In", 0.25, 0.0, 0.1859], ["Ga", 0.0, 0.75, 0.1859], ["In", 0.25, 0.5, 0.1859], ["Ga", 0.5, 0.25, 0.1859], ["In", 0.75, 0.0, 0.1859], ["Ga", 0.5, 0.75, 0.1859], ["In", 0.75, 0.5, 0.1859], ["As", 0.1151, 0.125, 0.1394], ["As", 0.385, 0.375, 0.1394], ["As", 0.1151, 0.625, 0.1394], ["As", 0.385, 0.875, 0.1394], ["As", 0.6151, 0.125, 0.1394], ["As", 0.885, 0.375, 0.1394], ["As", 0.6151, 0.625, 0.1394], ["As", 0.885, 0.875, 0.1394], ["Ga", 0.9948, 0.0057, 0.0953], ["In", 0.2414, 0.258, 0.0916], ["Ga", 0.9891, 0.5125, 0.0904], ["In", 0.2396, 0.7559, 0.0919], ["Ga", 0.4966, 0.0026, 0.0943], ["In", 0.7397, 0.2635, 0.092], ["Ga", 0.4971, 0.4994, 0.0934], ["In", 0.7455, 0.7561, 0.0892], ["As", 0.0992, 0.3832, 0.0444], ["As", 0.382, 0.1244, 0.0478], ["As", 0.1065, 0.8924, 0.0465], ["As", 0.3696, 0.615, 0.049], ["As", 0.6048, 0.3854, 0.0425], ["As", 0.8738, 0.1247, 0.0514], ["As", 0.5989, 0.884, 0.0439], ["As", 0.8791, 0.6467, 0.0349], ["Ga", 0.9732, 0.2516, 0.0043], ["In", 0.2635, 0.988, 0.9996], ["Ga", 0.9724, 0.8208, 0.993], ["In", 0.2424, 0.4978, 0.9965], ["Ga", 0.5067, 0.2265, 0.9991], ["In", 0.7323, 0.0232, 0.0004], ["Ga", 0.4621, 0.7583, 0.0054], ["In", 0.6983, 0.5541, 0.9967], ["Zr", 0.4281, 0.3539, 0.7657], ["O", 0.0552, 0.174, 0.7343], ["Zr", 0.2689, 0.7447, 0.6545], ["O", 0.0015, 0.5018, 0.5792], ["O", 0.3252, 0.6768, 0.7126], ["Mg", 0.7245, 0.4697, 0.7768], ["O", 0.8557, 0.2859, 0.9661], ["O", 0.4927, 0.5186, 0.5655], ["Mg", 0.9082, 0.2531, 0.7666], ["Zr", 0.9204, 0.6584, 0.7789], ["O", 0.1162, 0.3079, 0.6687], ["Zr", 0.2708, 0.0481, 0.8758], ["O", 0.2947, 0.1237, 0.7086], ["Mg", 0.2269, 0.2313, 0.9467], ["Zr", 0.8059, 0.031, 0.8403], ["O", 0.2786, 0.2885, 0.7847], ["O", 0.2266, 0.9101, 0.5643], ["O", 0.5253, 0.3143, 0.5853], ["Mg", 0.1401, 0.9845, 0.6102], ["O", 0.6071, 0.1295, 0.7034], ["O", 0.5155, 0.7433, 0.7548], ["O", 0.7474, 0.3039, 0.7803], ["O", 0.6625, 0.6205, 0.6076], ["O", 0.4364, 0.7899, 0.6317], ["O", 0.8849, 0.0405, 0.6518], ["Zr", 0.9031, 0.3648, 0.5583], ["Zr", 0.3868, 0.5652, 0.8345], ["O", 0.6679, 0.372, 0.6651], ["O", 0.5198, 0.6536, 0.8436], ["Zr", 0.5387, 0.0614, 0.8097], ["O", 0.6508, 0.6815, 0.6953], ["O", 0.6153, 0.5849, 0.4841], ["O", 0.0582, 0.8336, 0.9435], ["O", 0.9062, 0.0863, 0.8918], ["Zr", 0.3956, 0.8322, 0.5673], ["O", 0.5648, 0.6696, 0.9745], ["O", 0.8759, 0.6226, 0.8386], ["O", 0.1353, 0.4784, 0.7234], ["Mg", 0.6855, 0.2788, 0.7192], ["O", 0.2732, 0.7169, 0.5919], ["Mg", 0.3167, 0.4619, 0.6591], ["O", 0.7878, 0.9079, 0.708], ["O", 0.2315, 0.4036, 0.9397], ["O", 0.3781, 0.5227, 0.7697], ["O", 0.925, 0.4199, 0.4998], ["O", 0.3974, 0.7455, 0.9108], ["O", 0.0334, 0.953, 0.7245], ["Zr", 0.1664, 0.3158, 0.7347], ["Zr", 0.8017, 0.518, 0.8872], ["Zr", 0.0586, 0.0172, 0.7834], ["O", 0.8145, 0.8872, 0.8703], ["Zr", 0.2821, 0.0571, 0.5324], ["O", 0.6875, 0.1117, 0.6074], ["Zr", 0.1667, 0.2934, 0.835], ["O", 0.4264, 0.1253, 0.6433], ["Zr", 0.3603, 0.8252, 0.7551], ["O", 0.3208, 0.2262, 0.5231], ["Zr", 0.9461, 0.8574, 0.6806], ["Zr", 0.2325, 0.7677, 0.9276], ["O", 0.2114, 0.886, 0.8766], ["O", 0.676, 0.9578, 0.7963], ["Zr", 0.989, 0.1783, 0.6732], ["O", 0.1748, 0.6661, 0.8748], ["O", 0.9979, 0.9752, 0.5789], ["O", 0.8522, 0.7388, 0.6414], ["O", 0.1903, 0.5778, 0.6419], ["Zr", 0.1564, 0.7831, 0.8252], ["O", 0.5954, 0.0653, 0.5022], ["O", 0.6966, 0.4747, 0.9388], ["O", 0.4658, 0.9688, 0.7608], ["O", 0.33, 0.8286, 0.9824], ["O", 0.0916, 0.6597, 0.7867], ["Zr", 0.1274, 0.5097, 0.9025], ["O", 0.4193, 0.406, 0.4877], ["O", 0.7076, 0.6663, 0.8957], ["Zr", 0.0598, 0.8532, 0.5374], ["O", 0.13, 0.0123, 0.5004], ["Mg", 0.7607, 0.7472, 0.8461], ["O", 0.8559, 0.9149, 0.9724], ["O", 0.9094, 0.0981, 0.7964], ["O", 0.8999, 0.517, 0.6539], ["O", 0.1282, 0.8479, 0.6548], ["O", 0.4018, 0.279, 0.9606], ["O", 0.1801, 0.6175, 0.9535], ["O", 0.3063, 0.7101, 0.8015], ["Zr", 0.6107, 0.7748, 0.6369], ["O", 0.4476, 0.0074, 0.5665], ["O", 0.7657, 0.7524, 0.7818], ["O", 0.8527, 0.2071, 0.5369], ["O", 0.2333, 0.1202, 0.5894], ["O", 0.8541, 0.2588, 0.7019], ["O", 0.8442, 0.539, 0.7467], ["O", 0.2403, 0.4506, 0.8532], ["Zr", 0.7078, 0.0245, 0.6659], ["Zr", 0.8577, 0.0816, 0.5833], ["Zr", 0.2676, 0.2008, 0.644], ["O", 0.7962, 0.3199, 0.8841], ["Zr", 0.5054, 0.5923, 0.7188], ["O", 0.2573, 0.0605, 0.9394], ["O", 0.4282, 0.5188, 0.9016], ["O", 0.127, 0.0843, 0.6568], ["Zr", 0.5866, 0.6448, 0.5404], ["O", 0.2177, 0.9091, 0.7789], ["O", 0.3702, 0.9293, 0.4926], ["Zr", 0.661, 0.8432, 0.7469], ["O", 0.0559, 0.3301, 0.789], ["O", 0.0127, 0.8797, 0.8153], ["Zr", 0.4463, 0.046, 0.6986], ["O", 0.4229, 0.0272, 0.8517], ["O", 0.0611, 0.3331, 0.8826], ["O", 0.5743, 0.806, 0.568], ["O", 0.0638, 0.2078, 0.9591], ["O", 0.7022, 0.9048, 0.6194], ["Mg", 0.1858, 0.9853, 0.7013], ["O", 0.9477, 0.8622, 0.489], ["O", 0.9606, 0.5142, 0.9123], ["O", 0.3385, 0.3545, 0.7085], ["O", 0.9238, 0.253, 0.6144], ["O", 0.6365, 0.1639, 0.9754], ["O", 0.0036, 0.7212, 0.5737], ["Zr", 0.537, 0.6503, 0.9091], ["O", 0.4736, 0.5299, 0.6605], ["Mg", 0.0628, 0.4863, 0.6667], ["O", 0.6959, 0.4712, 0.8371], ["O", 0.1527, 0.109, 0.8315], ["O", 0.3122, 0.3465, 0.6145], ["O", 0.2409, 0.4817, 0.5464], ["Mg", 0.523, 0.152, 0.5947], ["O", 0.5778, 0.4513, 0.744], ["Zr", 0.8627, 0.6244, 0.5948], ["O", 0.7854, 0.9922, 0.5378], ["Mg", 0.8225, 0.6243, 0.6918], ["Zr", 0.1526, 0.604, 0.5706], ["Mg", 0.8271, 0.3665, 0.6506], ["O", 0.1636, 0.7169, 0.5165], ["O", 0.774, 0.6802, 0.5387], ["O", 0.4256, 0.7169, 0.522], ["Mg", 0.6309, 0.9638, 0.5589], ["O", 0.7716, 0.4369, 0.5861], ["O", 0.3285, 0.8971, 0.6963], ["Zr", 0.9388, 0.2455, 0.9121], ["Zr", 0.6434, 0.3105, 0.8393], ["Mg", 0.9258, 0.9233, 0.9158], ["O", 0.4652, 0.3959, 0.8311], ["Zr", 0.4059, 0.3505, 0.901], ["Zr", 0.5961, 0.448, 0.6169], ["O", 0.566, 0.2977, 0.8976], ["O", 0.9434, 0.729, 0.7179], ["O", 0.5753, 0.9122, 0.686], ["O", 0.2872, 0.2288, 0.8827], ["Zr", 0.38, 0.3849, 0.5531], ["Mg", 0.6971, 0.3016, 0.9403], ["O", 0.5283, 0.2197, 0.7873], ["O", 0.6681, 0.1299, 0.8476], ["Mg", 0.2206, 0.5917, 0.7547]]}, "definitions": "The barrier for holes is the channel's valence edge less the insulator's, and that for electrons is the insulator's conduction edge less the channel's. By our own rule, the glass's valence edge passes over one filled level for every 20 anions, which in oxides usually puts it 0.2 to 0.7 eV under the highest, and with nitrogen can put it further. Its conduction edge passes over up to as many empty levels that are spread over fewer than ten atoms.", "run_times": ["r²SCAN and HSE06 on the channel's crystal in our DFT code (8 atoms): 279 s on 16 vCPUs (AMD EPYC).", "melt, quench and vibrations of the glass with PET-MAD, 6 runs (108 atoms): 1,157 to 1,258 s each on 4 vCPUs (Intel Xeon).", "r²SCAN relaxation of the glass in our DFT code, 6 runs (108 atoms): 94 to 515 s each on 16 vCPUs (AMD EPYC, Intel Xeon).", "levels of the glass in our DFT code, once with HSE06 and twice with dielectric-dependent PBE0, 6 runs (108 atoms): 250 to 481 s each on 16 vCPUs (AMD EPYC).", "melt and quench of the insulator on the channel with PET-MAD, 10 runs (243 atoms): 586 to 1,120 s each on 16 vCPUs (Intel Xeon).", "r²SCAN relaxation of the stack in our DFT code, 10 runs (243 atoms): 229 to 443 s each on 16 vCPUs (AMD EPYC, Intel Xeon)."]}